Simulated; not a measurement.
{"formula": "EuPtSi", "space_group": "P2_13", "property": "band gap", "method": {"name": "HSE06, without phonons or spin–orbit coupling", "program": "dft", "known_error": "In our tests HSE06 closed several narrow gaps, of up to 0.3 eV, and an optical one of 0.75 eV. A zero can also be false where the real crystal has a lower symmetry."}, "notes": ["The remaining notes are on the crystal's structure and ground state.", "r²SCAN puts Eu's filled 4f levels too high, which narrows the gap of a compound of divalent Eu or closes it, and its volume can be 5% too small.", "r²SCAN can choose the wrong magnetic order in a metal."], "caution": "The crystal's structure or ground state is in some doubt; see the notes after the results.", "values": {"band_gap_eV": 0.0}, "structure": {"cell": {"a": 6.419}, "sites": [["Eu", "4a", 0.1241, 0.1241, 0.1241], ["Pt", "4a", 0.8336, 0.8336, 0.8336], ["Si", "4a", 0.4153, 0.4153, 0.4153]], "relaxed_in": "r²SCAN", "starting_structure": "a calculated one from the Materials Project"}, "ground_state": {"method": "r²SCAN", "program": "dft", "energy_above_hull_meV_per_atom": 0, "band_gap_eV": 0.0, "band_gap_with_spin_orbit_eV": 0.0, "magnetic_order": "ferromagnetic", "kind_of_order_is_decided_in_this_method": false}, "notes_on_the_results": {"notes": ["Neither spin has a gap at the Fermi level in HSE06.", "The remaining notes are on the crystal's structure and ground state.", "Learned potentials relaxed some other structures of this formula and put them higher, and DFT didn't calculate them, so one may still be lower.", "The magnetic order is undecided, since the lowest states are too close to rank with confidence.", "Spin–orbit coupling takes the ground state's density of states at the Fermi level from 0.50 to 1.16 per eV per atom. So large a change may come from a sharp peak, and is then unreliable."]}, "run_times": {"this_property": ["HSE06 single point with band energies, 2 runs (12 atoms, 54 k-points, bands at 4 k-points, spin-polarised): 3.6 to 3.7 min each on 16 vCPUs (AMD EPYC).", "PBEsol+U single point, 2 runs (12 atoms, 3×3×3 k-mesh, spin-polarised): 11 to 12 s each on 4 vCPUs (AMD EPYC).", "PBEsol+U search for the lowest filling of the orbitals (12 atoms, 3×3×3 k-mesh, spin-polarised, light settings): 37 s on 4 vCPUs (AMD EPYC).", "Together these used 2.0 vCPU-hours."]}}